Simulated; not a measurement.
{"formula": "Sr2MgSnS5", "space_group": "Cmc2_1", "property": "band gap", "method": {"name": "HSE06, without phonons or spin–orbit coupling, but for the values that name the coupling", "program": "dft", "known_error": "In our tests on 150 semiconductors to which it gave 1 to 4 eV, HSE06 missed the measured gap by 0.3 eV on average, and was up to about 1 eV too narrow in ionic ones."}, "notes": ["The change that spin–orbit coupling makes to the gap is from HSE06 made self-consistent with it."], "structure": {"cell": {"a": 3.914, "b": 18.247, "c": 12.132}, "sites": [["Sr", "4a", 0, 0.1267, 0], ["Sr", "4a", 0, 0.133, 0.3655], ["Mg", "4a", 0, 0.2244, 0.6457], ["Sn", "4a", 0, 0.4398, 0.2332], ["S", "4a", 0, 0.0389, 0.6158], ["S", "4a", 0, 0.2922, 0.0144], ["S", "4a", 0, 0.3167, 0.3003], ["S", "4a", 0, 0.3561, 0.6786], ["S", "4a", 0, 0.4993, 0.9044]], "relaxed_in": "r²SCAN", "starting_structure": "a calculated one from the Alexandria database"}, "values": {"band_gap_eV": 1.58, "gap_type": "direct", "valence_top_at": "Γ", "conduction_bottom_at": "Γ", "least_direct_gap_eV": 1.58, "band_gap_with_spin_orbit_eV": 1.57, "least_direct_gap_with_spin_orbit_eV": 1.57}, "ground_state": {"method": "r²SCAN", "program": "dft", "energy_above_hull_meV_per_atom": 67, "band_gap_eV": 1.0, "band_gap_with_spin_orbit_eV": 0.99, "magnetic_order": "none"}, "run_times": {"this_property": ["HSE06 single point with band energies (18 atoms, 60 k-points, bands at 3 k-points): 38 s on 32 vCPUs (AMD EPYC).", "HSE06 single point (18 atoms, 10 k-points): 14 s on 16 vCPUs (AMD EPYC).", "HSE06+SOC single point (18 atoms, 10 k-points): 59 s on 16 vCPUs (AMD EPYC).", "Together these used 40 vCPU-minutes."]}}